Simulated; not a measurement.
{"formula": "Fe4Co3", "space_group": "I4/mmm", "property": "plasma frequency and Fermi velocity", "method": {"name": "r²SCAN", "program": "The DFT code and BoltzTraP2 26.3.1", "known_error": "In our tests on 28 metals, its plasma frequencies missed the measured ones by 13% in the median and were mostly too high, most of all in the magnets Fe and FeSn, at 1.7 and 2.6 times the measured."}, "notes": ["BoltzTraP2 interpolated the bands from 3927 irreducible k-points. The sums over the Fermi surface are at 300 K, without spin–orbit coupling. The plasma frequency is Drude's, unscreened. All electrons are taken to have one mean free path λ, which isn't calculated. Correlations that make electrons heavier are left out.", "These are the figures of the magnetic order that is given, and can change much with that order.", "The remaining notes are on the crystal's structure and ground state.", "r²SCAN puts the magnetic metals Cr, Fe and Co too low in energy beside many of their compounds, so one that has been made can seem unstable, most of all where that element is among its competing phases.", "r²SCAN can give a metal moments that are too large, or that the real one lacks, and can choose the wrong order."], "values": {"plasma_frequency_eV": 6.59, "rms_fermi_velocity_1e5_m_per_s": 7.29, "resistivity_times_mean_free_path_1e-16_ohm_m2": 10.6, "lowest_plasma_frequency_eV": 6.38, "highest_plasma_frequency_eV": 6.69, "resistivity_times_mean_free_path_along_best_axis_1e-16_ohm_m2": 9.75, "resistivity_times_mean_free_path_along_worst_axis_1e-16_ohm_m2": 12.6, "spin_polarisation_of_current_percent": 83}, "structure": {"cell": {"a": 2.835, "c": 19.99}, "sites": [["Fe", "4e", 0, 0, 0.2874], ["Fe", "4e", 0, 0, 0.4289], ["Co", "2a", 0, 0, 0], ["Co", "4e", 0, 0, 0.142]], "relaxed_in": "r²SCAN", "starting_structure": "a calculated one from the Alexandria database"}, "ground_state": {"method": "r²SCAN", "program": "dft", "energy_above_hull_meV_per_atom": 7, "magnetic_order": "ferromagnetic"}, "notes_on_the_results": {"notes": ["The plasma frequency is 6.69 eV in the ab plane and 6.38 along c, with a root mean square of 6.59.", "The resistivity times λ is 9.75 × 10⁻¹⁶ Ω m² in the ab plane and 12.6 along c, with a harmonic mean of 10.6.", "The mean plasma frequency is 6.31 eV for the majority spin and 1.90 eV for the minority spin, which add in squares. In these sums the two spins have 0.13 and 0.23 states per eV and atom, with root-mean-square velocities of 11.5 and 2.64 × 10⁵ m/s. With one relaxation time, the current's spin polarisation is 83%, in favour of the majority spin."]}, "run_times": {"this_property": ["r²SCAN single point with band energies, 20 runs (7 atoms, 1,152 k-points, spin-polarised): from 11 s (bands at 106 k-points) to 31 s (bands at 491 k-points) on 16 vCPUs (AMD EPYC), summing to 6.2 min.", "BoltzTraP2, band interpolation and Boltzmann transport, 4 runs (7 atoms, 12 bands): from 21 s (106 irreducible k-points) to 38 s (1,596 irreducible k-points) on 4 vCPUs (Intel Xeon), summing to 1.8 min.", "BoltzTraP2, band interpolation and Boltzmann transport (7 atoms, 13 bands, 3,927 irreducible k-points): 94 s on 32 vCPUs (AMD EPYC).", "Together these used 2.6 vCPU-hours."]}}